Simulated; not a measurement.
{"formula": "PdB2O4", "space_group": "I-42d", "property": "point defect", "of": {"defect": "interstitial H"}, "method": {"name": "DD-RSH-CAM supercell at one k-point, with the atoms held where r²SCAN left them after a search in PBEsol, and corrected for its size", "program": "VASP 6.6.1, with our DFT code for the band gap and the permittivities, and pydefect 0.10.1 for the correction", "known_error": "Hydrogen's levels were 0.13 eV from measured ones on average in eight semiconductors."}, "notes": ["Charges from +1 to −1 were calculated, in a supercell of 126 atoms whose images lie 11.7 Å apart. There, at one mean-value k-point, away from Γ, VASP relaxed twelve defect structures with PBEsol, and then, with r²SCAN, the best at each charge that the defect held. A relaxation stops, often at its first step in the second functional, once it is predicted to gain under 4 meV more in the first or 8 meV in the second, and that gain is counted. One that runs out of steps may have up to 50 meV left. The size correction (after Kumagai and Oba) uses a static permittivity of 6.3 to 6.5 by axis.", "VASP then ran DD-RSH-CAM on three of the defect's structures and on the perfect cell, with the atoms held. Those are the states that were stable in r²SCAN or might become so, and the hybrid hasn't tested any other charge. The valence-band top is the perfect cell's highest level, moved by r²SCAN's step from its k-point to the true top, and the gap of 4.8 eV is DD-RSH-CAM's by our DFT code. DD-RSH-CAM's share of exact exchange falls from 100% at short range to 24% at long range, which is the inverse of the crystal's electronic permittivity, and is half way between at 0.3 Å. Where a band edge is made of d levels whose shell isn't full, DD-RSH-CAM's gap can be far too wide: by 1 to 3 eV in the monoxides from MnO to NiO (Liu et al., 2020, J. Phys.: Condens. Matter 32, 015502). In our tests it is 0.7 eV too wide in TiO₂, whose shell is empty, and in LiCoO₂, whose cobalt has no moment, it is 6.5 eV where HSE06 gives 4.2.", "Only its likeliest places were calculated, so a lower one may have been missed. Only the nearest neighbours are listed, so longer bonds may be left out.", "The remaining notes are on the crystal's structure and ground state.", "In our tests on compounds of Rh, Ir, Pd, Pt or Au with oxygen or a halogen, the gap in r²SCAN was typically 30 to 50% narrower than HSE06's, which may itself be too wide."], "caution": "Some of these results are doubtful; see the notes after them.", "structure": {"cell": {"a": 11.685, "c": 5.709}, "sites": [["Pd", "4a", 0, 0, 0], ["Pd", "8d", 0.4196, 0.25, 0.125], ["B", "8d", 0.9992, 0.25, 0.125], ["B", "16e", 0.1483, 0.6846, 0.4465], ["O", "8d", 0.2487, 0.25, 0.125], ["O", "8d", 0.5893, 0.25, 0.125], ["O", "16e", 0.0698, 0.6625, 0.248], ["O", "16e", 0.0736, 0.1872, 0.2913]], "relaxed_in": "r²SCAN", "starting_structure": "a measured one from the Crystallography Open Database"}, "values": {"host_band_gap_eV": 4.84, "stable_charges": [1, 0], "transition_levels": [{"charges": "+1/0", "above_valence_band_eV": 3.42, "below_conduction_band_eV": 1.42}]}, "ground_state": {"method": "r²SCAN", "program": "our DFT code", "energy_above_hull_meV_per_atom": 0, "magnetic_order": "none"}, "notes_on_the_results": {"notes": ["As the Fermi level rises through the gap, the defect's charge goes from +1 to 0. (+1/0) lies 3.42 eV above the valence-band top and 1.42 eV below the conduction-band bottom. No negative state was found to be stable in the gap (though the crossing (0/−1) lies only 0.01 eV inside the conduction band).", "Counting from the valence-band top, the study from r²SCAN's energies, in HSE06's gap of 2.9 eV, has (+1/0) at 2.00 eV. That puts (+1/0) 0.92 eV below HSE06's conduction-band bottom.", "At a charge of +1, it has 1 O at 1.00 Å. At a charge of 0, with one unpaired electron and 69% of the atoms' spin on one Pd, it has 1 Pd at 1.48 Å.", "At a charge of −1, DD-RSH-CAM leaves a force of 1.7 eV/Å, net of any in the perfect cell, on an atom of a localised state that misses being stable by 0.01 eV, so that state might gain up to some tenths of an eV by relaxing."]}, "run_times": {"this_property": ["Our DFT code, r²SCAN DFPT permittivity and Born charges with their ground state (42 atoms, 81 k-points, further k-points of its own for the field's response): 57 s on 16 vCPUs (AMD EPYC).", "Our DFT code, RPA@r²SCAN dielectric matrix at one q-point with its ground state (42 atoms, 3 k-points, 1,626 empty bands, 150 eV screening cutoff): 2.1 min on 16 vCPUs (Intel Xeon).", "Our DFT code, DD-RSH-CAM single point (42 atoms, 45 k-points): 4.3 min on 16 vCPUs (Intel Xeon).", "Our DFT code, DD-RSH-CAM's screened stand-in single point with band energies (42 atoms, 45 k-points, bands at 2 k-points): 6.2 min on 16 vCPUs (Intel Xeon).", "Our DFT code, r²SCAN single point (42 atoms, 24 k-points): 22 s on 4 vCPUs (Intel Xeon).", "Our DFT code, HSE06 single point with band energies (42 atoms, 45 k-points, bands at 2 k-points): 4.4 min on 16 vCPUs (Intel Xeon).", "Our DFT code, r²SCAN single point with band energies (42 atoms, 45 k-points, bands at 4 k-points): 27 s on 4 vCPUs (Intel Xeon).", "Our DFT code, r²SCAN DFPT Γ-point phonons, permittivity and Born charges with their ground state (42 atoms, 81 k-points, further k-points of its own for the field's response): 5.7 min on 16 vCPUs (AMD EPYC).", "pydefect, finite-size charge corrections, 14 runs: 2 to 4 s each on 4 vCPUs, summing to 41 s.", "Its runs, timed or not, include those on the perfect crystal, and the semilocal search for the defect's structures."]}}